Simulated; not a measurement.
{"formula": "LaScRh2Ga2", "space_group": "P-3m1", "property": "electric field gradients and quadrupole couplings", "method": {"name": "r²SCAN", "program": "dft", "known_error": "In our tests on 74 crystals, 83 quadrupole couplings of various elements lay typically 10% from the measured ones, and within 25% four times in five, though small ones can be far off."}, "notes": ["The gradients are for atoms at rest. Vzz is the tensor's principal value of largest size. A coupling is the size of eQVzz/h, for the isotope's tabulated quadrupole moment Q (Stone, IAEA, INDC(NDS)-0833, 2021)."], "caution": "Some of these results are doubtful; see the notes after them.", "structure": {"cell": {"a": 4.358, "c": 7.19}, "sites": [["La", "1a", 0, 0, 0], ["Sc", "1b", 0, 0, 0.5], ["Rh", "2d", "1/3", "2/3", 0.3588], ["Ga", "2d", "1/3", "2/3", 0.718]], "relaxed_in": "r²SCAN", "starting_structure": "a calculated one from the Alexandria database"}, "values": {"sites": {"La": {"Vzz_1e21_V_per_m2": -3.68, "asymmetry": 0.0, "isotope": "139La", "quadrupole_coupling_size_MHz": 18.3, "highest_NQR_line_MHz": 3.92}, "Sc": {"Vzz_1e21_V_per_m2": 4.31, "asymmetry": 0.0, "isotope": "45Sc", "quadrupole_coupling_size_MHz": 22.9, "highest_NQR_line_MHz": 4.91}, "Rh": {"Vzz_1e21_V_per_m2": 1.3, "asymmetry": 0.0}, "Ga": {"Vzz_1e21_V_per_m2": 2.02, "asymmetry": 0.0, "Vzz_axis": "along c (towards a neighbouring Rh)", "isotope": "69Ga", "quadrupole_coupling_size_MHz": 8.35, "highest_NQR_line_MHz": 4.18}}}, "ground_state": {"method": "r²SCAN", "program": "dft", "energy_above_hull_meV_per_atom": 33, "magnetic_order": "none"}, "notes_on_the_results": {"notes": ["By Löwdin's projections, Ga's p orbital along the axis of Vzz holds 0.77 electrons, and the two across it 0.80 each on average. These counts move charge from anions to cations, so they compare only between sites with like neighbours, and to about 0.03 electron. In our tests an imbalance of under 0.2 electron followed the gradient poorly.", "At La, Sc and Rh, a coarser mesh of k-points may change the gradient by up to a quarter, or by 0.04 × 10²¹ V/m² where it is small."]}, "run_times": {"this_property": ["r²SCAN single point with electric field gradients (6 atoms, 3,600 k-points): 16 s on 16 vCPUs (AMD EPYC).", "r²SCAN single point with electric field gradients (6 atoms, 1,944 k-points): 31 s on 4 vCPUs (AMD EPYC).", "r²SCAN single point (6 atoms, 972 k-points): 21 s on 4 vCPUs (AMD EPYC).", "Together these used 7.7 vCPU-minutes."]}}